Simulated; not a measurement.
{"subject": "A step of wet etching: the Si–O bond of SiF₃–OGa(OH)₂(H₂O), attacked in water by HF with H₃O⁺, with 3 further water molecules", "context": "The cluster is a free molecule that stands for one site of a silicate of Ga, with no lattice to hold it. A metal starts with at most four neighbours here, fewer than it has in many solids, and so may react far more easily than its film. Its levels include its uptake of water, which is taken to be fast, so they aren't like for like with a nonmetal's. It can take up only the case's own few waters, which it shares with any second metal, so it may still have too few. The etchant is met in acidified HF. Clusters and etchants are crossed systematically, so this needn't be a workable etch, and one step's rate isn't a film's etch rate.", "cluster_smiles": "[OH][Ga]([OH])(<-[OH2])[O:2][Si:1](F)(F)F", "etchant_smiles": "[FH:3].[OH3+]", "numbered_atoms": "1 is the centre, 2 leaves it, and 3 or an atom like it attacks. Protons on N, O, S and halogens are free to move, so the names are of the starting forms.", "total_charge": 1, "method": {"search": "A learned potential (OrbMol-v2), with a correction for the solvent that we fitted to DFT, searched at random for the complexes, intermediates and saddles, with protons passing directly or by way of the other molecules. It kept only paths on which the named etchant breaks the named bond, though a water may bind the centre too, and which leave the cluster's other bonds whole. So an attack by another of the molecules, on another bond or on a capping group may be faster. It also left out structures with a further bridge to a metal, which can be much lower. Most of that search ran on a quicker network that we taught to copy the potential, which then refined the lowest. A second search tried more of the waters on each metal, and other ways of sharing them and their protons, at the minima and saddles of the likelier paths, and a third did so again at those that then seemed to decide the barrier. DFT converged those that seemed clearly lower, and ωB97M-V chose among them. B3LYP-D4 binds each of a metal's ligands about 10 kJ/mol more weakly than ωB97M-V. That, and its liking for H₃O⁺, were then allowed for in choosing those forms, the paths and the side wells. All structures are closed shells, so no path by way of radicals, or of the solid's own electrons and holes, was searched.", "structures_and_vibrations": "B3LYP-D4 in PySCF, in a C-PCM continuum of water with SMD's radii (but at least 2 Å for metals), then converged the lowest candidates, followed each saddle downhill to both its ends by relaxations in short steps, and gave the vibrations, by differences of its forces. Its basis is def2-SVP on H to F, and def2-TZVP on heavier atoms without the main groups' f functions, with diffuse functions on N, chalcogens and halogens. Every structure, vibration and energy here is from DFT or beyond. ", "energies": "Final energies are single points by PySCF, in the def2-TZVPD basis with density fitting, in SMD's continuum of water at 25 °C, with SMD18's radii for Br and I and at least 2 Å for each metal. Elements past Kr have def2's scalar-relativistic core potentials, and there is no other relativity, no spin–orbit coupling and no counterpoise correction. The second continuum is C-PCM, with 1.2 times the van der Waals radii (1.32 Å for H, and at least 2.4 Å for metals) and no surface tensions. The values in a vacuum are on the same structures. There most ions with two or more negative charges don't bind their last electrons, which only the basis holds in. CCSD(T) is a composite estimate of its basis limit in a vacuum, with ωB97M-V's solvation energy added: Hartree–Fock in quadruple zeta, MP2's correlation extrapolated from triple and quadruple zeta (both by PySCF), and Psi4's DLPNO-CCSD(T) less its local MP2 in triple zeta, with its normal cut-offs, but for a tight one on pairs and looser ones on triples. The bases are jun-cc-pV(n+d)Z for H, B to F and Al to Cl, cc-pwCVnZ for the d block, and aug-cc-pwCVnZ less its highest diffuse shell for the heavier p block, with core potentials from Cu on. The d block's outer cores and the heavier p block's d shells are correlated, and other cores are frozen. On 14 small reactions of ours, the local approximation was 0.014 eV (0.6% of their mean size) from canonical CCSD(T) on average, and at most 0.04 eV (3%), and bound every complex a little too weakly.", "charges_and_bond_orders": "Charges, Wiberg's bond orders (both in intrinsic atomic orbitals) and frontier levels are ωB97M-V's in SMD. Atoms are numbered by their lines in that point's own structure, and angles are in degrees.", "free_energies": "A free energy adds to each method's energy the zero-point and thermal terms of a rigid rotor and harmonic oscillator, with Grimme's free-rotor entropy for soft modes, at 1 mol/L. Each state is the lowest arrangement that was found for it, with no symmetry number or entropy of conformers, so values are for one bond. Changes of conformer and of hydrogen bonds, the moves of protons away from an intermediate's centre or within the reactants' and products' complexes, and a metal's uptake of water are all taken to be fast.", "barriers_and_rates": "The barrier is the largest rise in free energy along the path, from the separate reactants, their complex, or any intermediate that is reached before that rise's top. B3LYP-D4, with estimated thermal terms, judges which minima off the path are so reached. But where such a minimum seemed deep enough to raise the barrier, and its way in lay within about 30 kJ/mol of that top, ωB97M-V at 25 °C settles it for all methods. Every method's barrier is along the path that is lowest by ωB97M-V, which needn't be its own lowest. Rates are Eyring's, with no tunnelling or recrossing. The continuum is that of pure water at 25 °C at every temperature, which is a rough stand-in for a hot or concentrated bath, and its own entropy is counted in the energy. Bringing molecules together costs a gas's entropy here, so a barrier from the separate reactants probably grows too fast with temperature, by roughly 15 kJ/mol in 100 K, and these rates give no reliable activation energy."}, "known_errors": "These calculations missed their check against measurements, in every method. On 31 measured rates of molecules in water, ωB97M-V's barriers are 13 kJ/mol (17%) off on average, which is over a hundredfold in rate. It orders 49 of 53 clearly different pairs of molecules' rates rightly, but its differences are about as far off as the measured ones are large. Against 19 etch rates of Si, Ge and their compounds, each taken as one site's barrier, it's 27 kJ/mol (30%) off, and orders only 16 of 21 clear pairs rightly, so it doesn't predict selectivities. Its 22 activation energies are 30 kJ/mol (51%) too low on average. No molecule tested an oxidation, fluoride's attack on Si, or any bond of Si or Ge but Si–O, and nothing tested HfO₂, ZrO₂, a low-k film or any III–V compound but AlN. For Si–O bonds, ωB97M-V's barriers are 13 kJ/mol (19%) too high on average for four methylsiloxanes with H₃O⁺ and OH⁻, but 30 (30%) too low against six etch rates of silica. In our own tests, three new searches in place of the one, with an earlier and less thorough way of following them up, moved 102 barriers by 4 kJ/mol (6%) on average, 13 of them by over 10, and by at most 26. Converging and vibrating the structures again in a triple-zeta basis on every atom moved 21 smaller cases' barriers by 1.2 kJ/mol (1.4%) on average, and by at most 4. The forces leave out the grid's response. Adding it, on a finer grid, moved 34 structures' free energies by 0.3 kJ/mol on average (0.4% of a typical barrier), and by at most 3.", "separate_reactants": {"about": "The zero of every level is the cluster alone at 1 mol/L, and the etchant together with its waters at 1 mol/L, each in the continuum. That leaves out the coming together of HF and H₃O⁺ from a dilute bath, whose free energy is +21 kJ/mol by ωB97M-V at 1 mol/L, from three waters round each. Its metal has taken up no more water there, so the other levels include any that it then binds.", "cluster": {"centre": "Si6", "centre's_charge": 2.12, "centre's_neighbours": [{"atoms": "Si6–O5", "group": "O(Ga), which leaves", "length_ang": 1.563, "bond_order": 0.9, "charge": -1.02, "hydrogen_bonds_accepted": 0}, {"atoms": "Si6–F7", "group": "F", "length_ang": 1.595, "bond_order": 0.64, "charge": -0.58, "hydrogen_bonds_accepted": 0, "angle_from_the_leaving_atom": 114}, {"atoms": "Si6–F8", "group": "F", "length_ang": 1.593, "bond_order": 0.65, "charge": -0.57, "hydrogen_bonds_accepted": 0, "angle_from_the_leaving_atom": 112}, {"atoms": "Si6–F9", "group": "F", "length_ang": 1.595, "bond_order": 0.64, "charge": -0.58, "hydrogen_bonds_accepted": 0, "angle_from_the_leaving_atom": 114}], "highest_filled_eV": -11.111, "lowest_empty_eV": 0.315, "imaginary_modes_counted_as_real_per_cm": ["37i"]}, "etchant_with_its_waters": {"molecules": "HF + H₃O⁺ + 3 H₂O", "highest_filled_eV": -12.274, "imaginary_modes_counted_as_real_per_cm": ["30i"]}}, "mechanism": "associative: the centre takes a new group, and the bond breaks afterwards", "lowest_path_found": [{"point": "the reactants' complex", "molecules": "GaSiH₁₀O₆F₃²⁺ + F⁻ + 2 H₂O", "free_energy_at_25_C_kJ_per_mol": {"ωB97M-V": -53.3, "PBE0-D3(BJ)": -39.0, "r²SCAN-D4": -54.6, "LC-ωPBE-D3(BJ)": -42.3, "ωB97M-V in C-PCM": -56.1}, "energy_without_thermal_terms_by_ωB97M-V_kJ_per_mol": -140.7, "centre": "Si6", "centre's_charge": 2.1, "centre's_neighbours": [{"atoms": "Si6–O5", "group": "O(Ga), which leaves", "length_ang": 1.563, "bond_order": 0.92, "charge": -1.02, "hydrogen_bonds_accepted": 0}, {"atoms": "Si6–F7", "group": "F", "length_ang": 1.596, "bond_order": 0.64, "charge": -0.58, "hydrogen_bonds_accepted": 0, "angle_from_the_leaving_atom": 112}, {"atoms": "Si6–F8", "group": "F", "length_ang": 1.598, "bond_order": 0.64, "charge": -0.58, "hydrogen_bonds_accepted": 0, "angle_from_the_leaving_atom": 115}, {"atoms": "Si6–F9", "group": "F", "length_ang": 1.597, "bond_order": 0.64, "charge": -0.58, "hydrogen_bonds_accepted": 0, "angle_from_the_leaving_atom": 115}]}, {"point": "saddle 1", "what": "Between the two ends of its descents, Si6–F10 forms.", "unstable_mode_per_cm": "154i", "that_mode_mostly_changes": ["Si6–F10"], "free_energy_at_25_C_kJ_per_mol": {"ωB97M-V": -36.4, "PBE0-D3(BJ)": -14.2, "r²SCAN-D4": -33.6, "LC-ωPBE-D3(BJ)": -21.4, "ωB97M-V in C-PCM": -38.2}, "energy_without_thermal_terms_by_ωB97M-V_kJ_per_mol": -123.5, "centre": "Si6", "centre's_charge": 2.05, "centre's_neighbours": [{"atoms": "Si6–O5", "group": "O(Ga), which leaves", "length_ang": 1.575, "bond_order": 0.88, "charge": -1.01, "hydrogen_bonds_accepted": 0}, {"atoms": "Si6–F7", "group": "F", "length_ang": 1.638, "bond_order": 0.58, "charge": -0.61, "hydrogen_bonds_accepted": 0, "angle_from_the_leaving_atom": 103}, {"atoms": "Si6–F8", "group": "F", "length_ang": 1.607, "bond_order": 0.62, "charge": -0.58, "hydrogen_bonds_accepted": 0, "angle_from_the_leaving_atom": 120}, {"atoms": "Si6–F9", "group": "F", "length_ang": 1.607, "bond_order": 0.62, "charge": -0.58, "hydrogen_bonds_accepted": 0, "angle_from_the_leaving_atom": 120}, {"atoms": "Si6–F10", "group": "F", "length_ang": 2.278, "bond_order": 0.19, "charge": -0.64, "hydrogen_bonds_accepted": 2, "angle_from_the_leaving_atom": 87}]}, {"point": "intermediate 1", "what": "an adduct", "molecules": "GaSiH₁₀O₆F₄⁺ + 2 H₂O", "free_energy_at_25_C_kJ_per_mol": {"ωB97M-V": -58.1, "PBE0-D3(BJ)": -33.7, "r²SCAN-D4": -52.0, "LC-ωPBE-D3(BJ)": -43.1, "ωB97M-V in C-PCM": -56.4}, "energy_without_thermal_terms_by_ωB97M-V_kJ_per_mol": -149.7, "centre": "Si6", "centre's_charge": 2.02, "centre's_neighbours": [{"atoms": "Si6–O5", "group": "O(Ga), which leaves", "length_ang": 1.609, "bond_order": 0.8, "charge": -1.03, "hydrogen_bonds_accepted": 0}, {"atoms": "Si6–F7", "group": "F", "length_ang": 1.729, "bond_order": 0.48, "charge": -0.62, "hydrogen_bonds_accepted": 1, "angle_from_the_leaving_atom": 93}, {"atoms": "Si6–F8", "group": "F", "length_ang": 1.635, "bond_order": 0.6, "charge": -0.6, "hydrogen_bonds_accepted": 0, "angle_from_the_leaving_atom": 121}, {"atoms": "Si6–F9", "group": "F", "length_ang": 1.638, "bond_order": 0.59, "charge": -0.6, "hydrogen_bonds_accepted": 0, "angle_from_the_leaving_atom": 123}, {"atoms": "Si6–F10", "group": "F", "length_ang": 1.753, "bond_order": 0.46, "charge": -0.62, "hydrogen_bonds_accepted": 1, "angle_from_the_leaving_atom": 94}]}, {"point": "saddle 2", "what": "Between the two ends of its descents, H19 moves from O14 to O11 and H22 moves from O11 to O5.", "unstable_mode_per_cm": "497i", "that_mode_mostly_changes": ["O5–H22", "O11–H22"], "free_energy_at_25_C_kJ_per_mol": {"ωB97M-V": -30.7, "PBE0-D3(BJ)": -13.6, "r²SCAN-D4": -34.8, "LC-ωPBE-D3(BJ)": -19.9, "ωB97M-V in C-PCM": -32.9}, "energy_without_thermal_terms_by_ωB97M-V_kJ_per_mol": -109.6, "centre": "Si6", "centre's_charge": 2.04, "centre's_neighbours": [{"atoms": "Si6–O5", "group": "O(Ga), which leaves", "length_ang": 1.646, "bond_order": 0.71, "charge": -0.94, "hydrogen_bonds_accepted": 1}, {"atoms": "Si6–F7", "group": "F", "length_ang": 1.689, "bond_order": 0.53, "charge": -0.65, "hydrogen_bonds_accepted": 0, "angle_from_the_leaving_atom": 92}, {"atoms": "Si6–F8", "group": "F", "length_ang": 1.636, "bond_order": 0.59, "charge": -0.6, "hydrogen_bonds_accepted": 0, "angle_from_the_leaving_atom": 120}, {"atoms": "Si6–F9", "group": "F", "length_ang": 1.637, "bond_order": 0.6, "charge": -0.6, "hydrogen_bonds_accepted": 0, "angle_from_the_leaving_atom": 121}, {"atoms": "Si6–F10", "group": "F", "length_ang": 1.731, "bond_order": 0.47, "charge": -0.61, "hydrogen_bonds_accepted": 1, "angle_from_the_leaving_atom": 93}], "other_changing_bonds": [{"atoms": "O5–H22", "length_ang": 1.303, "bond_order": 0.32}, {"atoms": "O11–H19", "length_ang": 1.053, "bond_order": 0.61}, {"atoms": "O11–H22", "length_ang": 1.139, "bond_order": 0.49}, {"atoms": "O14–H19", "length_ang": 1.473, "bond_order": 0.22}]}, {"point": "intermediate 2", "what": "an adduct", "molecules": "GaSiH₁₀O₆F₄⁺ + 2 H₂O", "free_energy_at_25_C_kJ_per_mol": {"ωB97M-V": -47.8, "PBE0-D3(BJ)": -21.7, "r²SCAN-D4": -40.1, "LC-ωPBE-D3(BJ)": -30.3, "ωB97M-V in C-PCM": -47.3}, "energy_without_thermal_terms_by_ωB97M-V_kJ_per_mol": -138.2, "centre": "Si6", "centre's_charge": 2.07, "centre's_neighbours": [{"atoms": "Si6–O5", "group": "OH(Ga), which leaves", "length_ang": 1.693, "bond_order": 0.62, "charge": -0.82, "hydrogen_bonds_accepted": 0}, {"atoms": "Si6–F7", "group": "F", "length_ang": 1.704, "bond_order": 0.49, "charge": -0.61, "hydrogen_bonds_accepted": 2, "angle_from_the_leaving_atom": 89}, {"atoms": "Si6–F8", "group": "F", "length_ang": 1.625, "bond_order": 0.61, "charge": -0.59, "hydrogen_bonds_accepted": 0, "angle_from_the_leaving_atom": 121}, {"atoms": "Si6–F9", "group": "F", "length_ang": 1.624, "bond_order": 0.61, "charge": -0.59, "hydrogen_bonds_accepted": 0, "angle_from_the_leaving_atom": 120}, {"atoms": "Si6–F10", "group": "F", "length_ang": 1.673, "bond_order": 0.54, "charge": -0.63, "hydrogen_bonds_accepted": 0, "angle_from_the_leaving_atom": 90}]}, {"point": "saddle 3", "what": "Between the two ends of its descents, Si6–O11 forms and H19 moves from O11 to O14.", "unstable_mode_per_cm": "87i", "that_mode_mostly_changes": ["Si6–O11"], "free_energy_at_25_C_kJ_per_mol": {"ωB97M-V": -33.2, "PBE0-D3(BJ)": -7.5, "r²SCAN-D4": -28.4, "LC-ωPBE-D3(BJ)": -16.4, "ωB97M-V in C-PCM": -32.0}, "energy_without_thermal_terms_by_ωB97M-V_kJ_per_mol": -123.6, "centre": "Si6", "centre's_charge": 2.06, "centre's_neighbours": [{"atoms": "Si6–O5", "group": "OH(Ga), which leaves", "length_ang": 1.729, "bond_order": 0.57, "charge": -0.8, "hydrogen_bonds_accepted": 0}, {"atoms": "Si6–F7", "group": "F", "length_ang": 1.634, "bond_order": 0.6, "charge": -0.6, "hydrogen_bonds_accepted": 0, "angle_from_the_leaving_atom": 145}, {"atoms": "Si6–F8", "group": "F", "length_ang": 1.669, "bond_order": 0.55, "charge": -0.63, "hydrogen_bonds_accepted": 0, "angle_from_the_leaving_atom": 88}, {"atoms": "Si6–F9", "group": "F", "length_ang": 1.682, "bond_order": 0.51, "charge": -0.6, "hydrogen_bonds_accepted": 1, "angle_from_the_leaving_atom": 87}, {"atoms": "Si6–F10", "group": "F", "length_ang": 1.623, "bond_order": 0.6, "charge": -0.6, "hydrogen_bonds_accepted": 0, "angle_from_the_leaving_atom": 108}, {"atoms": "Si6–O11", "group": "OH₂", "length_ang": 2.968, "bond_order": 0.06, "charge": -0.76, "hydrogen_bonds_accepted": 1, "angle_from_the_leaving_atom": 71}]}, {"point": "intermediate 3", "what": "an adduct", "molecules": "GaSiH₁₂O₇F₄⁺ + H₂O", "free_energy_at_25_C_kJ_per_mol": {"ωB97M-V": -74.5, "PBE0-D3(BJ)": -47.8, "r²SCAN-D4": -70.3, "LC-ωPBE-D3(BJ)": -63.3, "ωB97M-V in C-PCM": -68.9}, "energy_without_thermal_terms_by_ωB97M-V_kJ_per_mol": -166.0, "centre": "Si6", "centre's_charge": 1.97, "centre's_neighbours": [{"atoms": "Si6–O5", "group": "OH(Ga), which leaves", "length_ang": 1.836, "bond_order": 0.44, "charge": -0.81, "hydrogen_bonds_accepted": 0}, {"atoms": "Si6–F7", "group": "F", "length_ang": 1.681, "bond_order": 0.54, "charge": -0.64, "hydrogen_bonds_accepted": 0, "angle_from_the_leaving_atom": 179}, {"atoms": "Si6–F8", "group": "F", "length_ang": 1.717, "bond_order": 0.48, "charge": -0.62, "hydrogen_bonds_accepted": 1, "angle_from_the_leaving_atom": 88}, {"atoms": "Si6–F9", "group": "F", "length_ang": 1.745, "bond_order": 0.46, "charge": -0.61, "hydrogen_bonds_accepted": 1, "angle_from_the_leaving_atom": 89}, {"atoms": "Si6–F10", "group": "F", "length_ang": 1.693, "bond_order": 0.52, "charge": -0.64, "hydrogen_bonds_accepted": 0, "angle_from_the_leaving_atom": 87}, {"atoms": "Si6–O11", "group": "OH", "length_ang": 1.762, "bond_order": 0.54, "charge": -0.85, "hydrogen_bonds_accepted": 1, "angle_from_the_leaving_atom": 89}], "imaginary_modes_counted_as_real_per_cm": ["20i"]}, {"point": "saddle 4", "what": "Between the two ends of its descents, Si6–O5 breaks.", "unstable_mode_per_cm": "80i", "that_mode_mostly_changes": ["O5–Si6"], "free_energy_at_25_C_kJ_per_mol": {"ωB97M-V": -35.0, "PBE0-D3(BJ)": -7.4, "r²SCAN-D4": -28.0, "LC-ωPBE-D3(BJ)": -16.7, "ωB97M-V in C-PCM": -33.3}, "energy_without_thermal_terms_by_ωB97M-V_kJ_per_mol": -127.0, "centre": "Si6", "centre's_charge": 2.04, "centre's_neighbours": [{"atoms": "Si6–O5", "group": "OH(Ga), which leaves", "length_ang": 2.876, "bond_order": 0.07, "charge": -0.91, "hydrogen_bonds_accepted": 0}, {"atoms": "Si6–F7", "group": "F", "length_ang": 1.631, "bond_order": 0.59, "charge": -0.61, "hydrogen_bonds_accepted": 0, "angle_from_the_leaving_atom": 175}, {"atoms": "Si6–F8", "group": "F", "length_ang": 1.678, "bond_order": 0.54, "charge": -0.64, "hydrogen_bonds_accepted": 0, "angle_from_the_leaving_atom": 86}, {"atoms": "Si6–F9", "group": "F", "length_ang": 1.706, "bond_order": 0.49, "charge": -0.6, "hydrogen_bonds_accepted": 1, "angle_from_the_leaving_atom": 84}, {"atoms": "Si6–F10", "group": "F", "length_ang": 1.647, "bond_order": 0.58, "charge": -0.61, "hydrogen_bonds_accepted": 0, "angle_from_the_leaving_atom": 71}, {"atoms": "Si6–O11", "group": "OH", "length_ang": 1.693, "bond_order": 0.65, "charge": -0.87, "hydrogen_bonds_accepted": 1, "angle_from_the_leaving_atom": 76}]}, {"point": "the products' complex", "molecules": "GaH₁₁O₆²⁺ + SiHOF₄⁻ + H₂O", "free_energy_at_25_C_kJ_per_mol": {"ωB97M-V": -52.9, "PBE0-D3(BJ)": -29.0, "r²SCAN-D4": -44.8, "LC-ωPBE-D3(BJ)": -36.4, "ωB97M-V in C-PCM": -47.1}, "energy_without_thermal_terms_by_ωB97M-V_kJ_per_mol": -142.6, "centre": "Si6", "centre's_charge": 2.06, "centre's_neighbours": [{"atoms": "Si6–O5", "group": "OH₂(Ga), which leaves", "length_ang": 3.917, "bond_order": 0, "charge": -0.68, "hydrogen_bonds_accepted": 0}, {"atoms": "Si6–F7", "group": "F", "length_ang": 1.628, "bond_order": 0.61, "charge": -0.6, "hydrogen_bonds_accepted": 0}, {"atoms": "Si6–F8", "group": "F", "length_ang": 1.708, "bond_order": 0.49, "charge": -0.6, "hydrogen_bonds_accepted": 1}, {"atoms": "Si6–F9", "group": "F", "length_ang": 1.68, "bond_order": 0.54, "charge": -0.64, "hydrogen_bonds_accepted": 0}, {"atoms": "Si6–F10", "group": "F", "length_ang": 1.628, "bond_order": 0.61, "charge": -0.6, "hydrogen_bonds_accepted": 0}, {"atoms": "Si6–O11", "group": "OH", "length_ang": 1.68, "bond_order": 0.66, "charge": -0.86, "hydrogen_bonds_accepted": 2}]}], "barrier": {"at_25_C_kJ_per_mol": {"ωB97M-V": 39.5, "PBE0-D3(BJ)": 40.4, "r²SCAN-D4": 42.3, "LC-ωPBE-D3(BJ)": 46.6, "ωB97M-V in C-PCM": 35.6}, "range_over_the_methods_kJ_per_mol": 11.0, "that_range_as_percent_of_ωB97M-V's_barrier": 28, "by_ωB97M-V_it_runs": "from intermediate 3 to saddle 4", "its_parts_by_ωB97M-V_kJ_per_mol": {"energy_in_a_vacuum": -6.7, "the_continuum": 45.7, "zero_point_energy": 1.3, "thermal_enthalpy": 0.4, "minus_T_times_entropy": -1.2}, "the_same_rise_by_the_structures'_B3LYP-D4_kJ_per_mol": 39.9}, "rates": [{"celsius": 25, "barrier_by_ωB97M-V_kJ_per_mol": 39.5, "log10_of_the_rate_per_second_with_1_mol_per_L_of_etchant_with_its_parts_together": {"ωB97M-V": 5.9, "PBE0-D3(BJ)": 5.7, "r²SCAN-D4": 5.4, "LC-ωPBE-D3(BJ)": 4.6, "ωB97M-V in C-PCM": 6.6}}, {"celsius": 80, "barrier_by_ωB97M-V_kJ_per_mol": 39.6, "log10_of_the_rate_per_second_with_1_mol_per_L_of_etchant_with_its_parts_together": {"ωB97M-V": 7.0, "PBE0-D3(BJ)": 6.9, "r²SCAN-D4": 6.6, "LC-ωPBE-D3(BJ)": 6.0, "ωB97M-V in C-PCM": 7.6}}], "other_minima": [{"point": "intermediate 4", "what": "an adduct", "molecules": "GaSiH₁₂O₇F₄⁺ + H₂O", "free_energy_at_25_C_kJ_per_mol": {"ωB97M-V": -69.3, "PBE0-D3(BJ)": -41.9, "r²SCAN-D4": -65.3, "LC-ωPBE-D3(BJ)": -56.0, "ωB97M-V in C-PCM": -66.9}, "energy_without_thermal_terms_by_ωB97M-V_kJ_per_mol": -163.3, "centre": "Si6", "centre's_charge": 1.99, "centre's_neighbours": [{"atoms": "Si6–O5", "group": "OH(Ga), which leaves", "length_ang": 1.794, "bond_order": 0.48, "charge": -0.81, "hydrogen_bonds_accepted": 0}, {"atoms": "Si6–F7", "group": "F", "length_ang": 1.67, "bond_order": 0.55, "charge": -0.63, "hydrogen_bonds_accepted": 0, "angle_from_the_leaving_atom": 175}, {"atoms": "Si6–F8", "group": "F", "length_ang": 1.678, "bond_order": 0.53, "charge": -0.64, "hydrogen_bonds_accepted": 0, "angle_from_the_leaving_atom": 89}, {"atoms": "Si6–F9", "group": "F", "length_ang": 1.717, "bond_order": 0.47, "charge": -0.6, "hydrogen_bonds_accepted": 1, "angle_from_the_leaving_atom": 89}, {"atoms": "Si6–F10", "group": "F", "length_ang": 1.694, "bond_order": 0.52, "charge": -0.61, "hydrogen_bonds_accepted": 1, "angle_from_the_leaving_atom": 91}, {"atoms": "Si6–O11", "group": "OH₂", "length_ang": 1.87, "bond_order": 0.42, "charge": -0.71, "hydrogen_bonds_accepted": 0, "angle_from_the_leaving_atom": 86}]}], "ways_into_side_wells": [{"from": "intermediate 2", "to": "intermediate 4", "point": "saddle 5", "what": "Between the two ends of its descents, Si6–O11 forms.", "unstable_mode_per_cm": "79i", "that_mode_mostly_changes": ["Si6–O11"], "free_energy_at_25_C_kJ_per_mol": {"ωB97M-V": -35.6, "PBE0-D3(BJ)": -9.1, "r²SCAN-D4": -28.5, "LC-ωPBE-D3(BJ)": -18.3, "ωB97M-V in C-PCM": -35.8}, "energy_without_thermal_terms_by_ωB97M-V_kJ_per_mol": -124.7, "centre": "Si6", "centre's_charge": 2.06, "centre's_neighbours": [{"atoms": "Si6–O5", "group": "OH(Ga), which leaves", "length_ang": 1.73, "bond_order": 0.57, "charge": -0.81, "hydrogen_bonds_accepted": 0}, {"atoms": "Si6–F7", "group": "F", "length_ang": 1.622, "bond_order": 0.6, "charge": -0.6, "hydrogen_bonds_accepted": 0, "angle_from_the_leaving_atom": 108}, {"atoms": "Si6–F8", "group": "F", "length_ang": 1.682, "bond_order": 0.51, "charge": -0.59, "hydrogen_bonds_accepted": 1, "angle_from_the_leaving_atom": 87}, {"atoms": "Si6–F9", "group": "F", "length_ang": 1.669, "bond_order": 0.55, "charge": -0.62, "hydrogen_bonds_accepted": 0, "angle_from_the_leaving_atom": 87}, {"atoms": "Si6–F10", "group": "F", "length_ang": 1.634, "bond_order": 0.6, "charge": -0.6, "hydrogen_bonds_accepted": 0, "angle_from_the_leaving_atom": 145}, {"atoms": "Si6–O11", "group": "OH₂", "length_ang": 2.942, "bond_order": 0.05, "charge": -0.73, "hydrogen_bonds_accepted": 1, "angle_from_the_leaving_atom": 71}]}], "net_reaction": {"about": "That bond's reaction with the neutral reagent, between separate molecules in the continuum with no explicit water, each at 1 mol/L but for water, which is pure. Against eight measured equilibria, ωB97M-V's net reactions are 28 kJ/mol (109%) too favourable for the four in which HF replaces a borate's OH, and 6 (47%) off on average for the rest. Against the NBS tables (Wagman et al., J. Phys. Chem. Ref. Data 11, Suppl. 2, 1982), ωB97M-V in SMD hydrates a lone HF 14 kJ/mol (43%) too weakly, and a water 4 kJ/mol (16%) too strongly, which by itself makes the side with HF too high.", "smiles": "F + [OH][Ga]([OH])(<-[OH2])[O][Si](F)(F)F >> F[Si](F)(F)F + [OH][Ga]([OH])([OH])<-[OH2]", "free_energy_at_25_C_kJ_per_mol": {"ωB97M-V": 9.2, "PBE0-D3(BJ)": 10.5, "r²SCAN-D4": 5.5, "LC-ωPBE-D3(BJ)": 13.4, "CCSD(T)": 6.3, "ωB97M-V in C-PCM": 11.6}, "energy_without_thermal_terms_by_ωB97M-V_kJ_per_mol": 22.5}, "other_saddles_or_held_points": {"about": "These are the structures' own B3LYP-D4 energies, with no thermal terms, above the reactants' complex. None is on the paths above.", "list": [{"between": ["an adduct", "an adduct"], "is_a_saddle": true, "energy_kJ_per_mol": 38.0, "changing_bonds_ang": ["O–H 1.22", "F–H 1.43", "O–H 1.20", "O–H 1.04"]}, {"between": ["intermediate 3", "an adduct"], "is_a_saddle": true, "energy_kJ_per_mol": 44.6, "changing_bonds_ang": ["Si–F 3.08"]}, {"between": ["the reactants' complex", "an adduct"], "is_a_saddle": true, "energy_kJ_per_mol": 47.1, "changing_bonds_ang": ["Si–O 2.23"]}, {"between": ["the products' complex", "intermediate 4"], "is_a_saddle": true, "energy_kJ_per_mol": 58.2, "changing_bonds_ang": ["O–Si 2.86", "O–H 1.50", "O–H 1.04"]}, {"between": ["an adduct", "an adduct"], "is_a_saddle": true, "energy_kJ_per_mol": 62.5, "changing_bonds_ang": ["O–H 1.04", "F–H 1.43", "F–H 1.23", "O–H 1.39", "O–H 1.13", "O–H 1.08"]}, {"between": ["intermediate 4", "an adduct"], "is_a_saddle": true, "energy_kJ_per_mol": 63.4, "changing_bonds_ang": ["O–H 1.34", "Si–F 2.56", "F–H 1.04", "O–H 1.51", "O–H 1.03"]}]}, "starts_in_the_search": 9963, "series": ["SiF₃ bound to a metal through O, in which what changes is the group that leaves", "SiF₃–OGa(OH)₂(H₂O) with each etchant"], "structures_ang": {"the separate cluster": ["O 0.920 -0.813 -2.324", "Ga 0.415 -0.753 -0.580", "O 0.154 -2.187 0.510", "O 1.891 0.256 0.331", "O -1.011 0.410 -0.440", "Si -1.889 1.245 0.548", "F -1.050 2.077 1.620", "F -2.788 2.316 -0.216", "F -2.912 0.373 1.407", "H 1.572 -1.511 -2.487", "H 0.794 -2.894 0.337", "H 2.080 1.150 -0.006", "H 1.824 0.331 1.300"], "the reactants' complex": ["O -0.103 1.844 1.190", "Ga -0.021 0.153 0.129", "O 1.787 0.763 -0.515", "O 0.951 -0.734 1.681", "O -1.730 -0.369 0.757", "Si -2.668 -1.601 0.547", "F -3.992 -1.496 1.434", "F -2.022 -3.009 0.940", "F -3.195 -1.795 -0.948", "F 1.142 2.428 -2.258", "O -0.789 0.997 -1.540", "O 0.677 3.919 -0.155", "O 1.408 -3.216 0.761", "O 0.165 -1.575 -0.949", "H 0.168 2.693 0.693", "H 1.692 1.440 -1.274", "H 0.910 -3.974 1.109", "H 1.174 -1.691 1.529", "H 0.664 -2.304 -0.493", "H -1.616 1.481 -1.384", "H -0.987 2.002 1.560", "H -0.030 4.560 -0.326", "H 2.364 0.048 -0.830", "H 0.862 3.482 -1.029", "H 2.320 -3.527 0.647", "H 0.456 -0.691 2.516", "H -0.125 1.647 -1.952", "H 0.539 -1.475 -1.840"], "saddle 1": ["O 0.938 -0.773 -0.977", "Ga -0.350 -0.164 0.420", "O -0.505 -2.059 1.140", "O -1.943 -0.646 -0.762", "O -0.399 1.601 -0.188", "Si 0.100 2.730 -1.164", "F -1.080 3.861 -1.051", "F 0.007 2.525 -2.756", "F 1.314 3.689 -0.730", "F 1.906 1.399 -1.557", "O -1.641 0.323 1.936", "O 3.160 1.304 0.720", "O -1.781 -3.331 -0.840", "O 1.141 0.055 1.749", "H 1.429 0.076 -1.301", "H 0.329 -2.427 1.478", "H -2.550 -3.901 -0.678", "H -2.013 -1.609 -0.993", "H 0.866 0.474 2.581", "H -2.232 -0.387 2.238", "H 1.607 -1.408 -0.674", "H 2.771 1.445 -0.185", "H -0.889 -2.719 0.504", "H 3.303 2.190 1.086", "H -1.271 -3.768 -1.542", "H -1.959 -0.147 -1.596", "H -2.206 1.091 1.743", "H 1.947 0.576 1.403"], "intermediate 1": ["O -1.951 0.700 -1.725", "Ga -0.947 -0.427 -0.365", "O -1.576 -2.052 -1.442", "O -2.745 -0.702 0.598", "O -0.482 1.052 0.638", "Si 0.215 2.488 0.439", "F 1.193 2.309 1.854", "F -0.431 3.835 1.106", "F 1.587 2.690 -0.432", "F -0.678 2.863 -1.021", "O 1.812 -0.318 2.172", "O 0.664 -0.523 -1.567", "O 2.940 -0.467 -0.331", "O -0.112 -1.672 0.968", "H -1.574 1.615 -1.650", "H -2.207 -2.647 -1.000", "H -3.346 0.061 0.540", "H -2.661 -0.908 1.545", "H 0.617 -1.218 1.492", "H 2.199 -0.537 3.034", "H -1.886 0.428 -2.656", "H 1.572 0.636 2.198", "H -0.865 -2.612 -1.800", "H 0.688 0.148 -2.268", "H 2.686 -0.465 0.623", "H 3.461 -1.274 -0.461", "H 1.570 -0.505 -1.103", "H 0.256 -2.498 0.613"], "saddle 2": ["O -0.973 0.461 -1.490", "Ga 0.057 -0.775 -0.275", "O -1.113 -2.211 -1.233", "O -1.397 -0.593 1.150", "O 1.092 0.667 0.533", "Si 1.421 2.268 0.338", "F 2.033 2.401 1.907", "F 0.287 3.393 0.690", "F 2.863 2.768 -0.252", "F 0.836 2.281 -1.292", "O 2.000 -0.640 2.349", "O 1.410 -1.008 -1.823", "O -3.186 1.019 -0.056", "O 0.840 -2.159 0.774", "H -1.844 0.753 -1.112", "H -0.763 -3.116 -1.174", "H -1.753 -1.446 1.451", "H -2.173 -0.039 0.877", "H 1.581 -1.460 1.839", "H 1.516 -0.529 3.185", "H -0.422 1.273 -1.605", "H 1.616 0.119 1.593", "H -1.311 -2.055 -2.173", "H 1.088 -0.753 -2.704", "H -4.063 0.701 -0.327", "H -3.321 1.925 0.264", "H 2.243 -0.523 -1.692", "H 1.434 -2.721 0.256"], "intermediate 2": ["O 1.459 -0.799 -1.930", "Ga -0.292 -0.840 -0.890", "O 0.277 -2.614 -0.027", "O -0.667 1.103 -1.426", "O 0.800 0.034 0.613", "Si 0.819 0.078 2.306", "F -0.110 -1.350 2.323", "F 1.975 -0.690 3.151", "F -0.363 0.839 3.120", "F 1.739 1.474 2.266", "O -2.294 1.859 0.583", "O -1.943 -0.798 0.328", "O 2.583 1.377 -0.853", "O -1.126 -1.633 -2.346", "H 1.328 -0.846 -2.892", "H 0.211 -2.591 0.949", "H -1.237 1.581 -0.767", "H -1.127 1.157 -2.280", "H -3.124 2.343 0.438", "H -1.906 2.234 1.391", "H 2.015 0.002 -1.747", "H -1.788 -1.222 1.192", "H -0.254 -3.371 -0.329", "H -2.248 0.127 0.527", "H 3.504 1.405 -0.547", "H 2.389 2.265 -1.194", "H -2.060 -1.803 -2.159", "H 1.441 0.678 0.202"], "saddle 3": ["O 1.792 -1.623 -0.780", "Ga -0.108 -1.088 -0.263", "O -0.576 -3.087 -0.217", "O -2.036 -0.569 -0.169", "O 0.359 0.851 -0.681", "Si 1.622 1.996 -0.386", "F 2.316 2.955 0.741", "F 0.514 3.198 -0.723", "F 2.542 0.710 0.187", "F 2.473 2.170 -1.756", "O 0.056 1.597 2.104", "O -0.458 -1.316 -2.278", "O -2.384 1.695 1.003", "O 0.175 -1.012 1.582", "H 2.399 -0.929 -0.441", "H -1.164 -3.426 -0.914", "H -2.594 -1.231 0.272", "H -2.218 0.332 0.287", "H 0.145 0.605 2.037", "H 0.260 1.831 3.020", "H 2.085 -2.469 -0.401", "H 0.287 -1.075 -2.855", "H -0.932 -3.403 0.631", "H -1.232 -0.829 -2.611", "H -1.505 1.788 1.461", "H -2.425 2.424 0.365", "H 1.027 -1.396 1.832", "H -0.422 1.300 -1.047"], "intermediate 3": ["O 1.648 -1.499 -0.717", "Ga -0.287 -1.015 -0.403", "O -0.814 -2.963 -0.303", "O -2.196 -0.478 -0.263", "O 0.226 0.846 -0.571", "Si 1.454 1.967 0.209", "F 2.594 2.994 0.896", "F 0.154 2.998 0.652", "F 2.711 0.864 -0.289", "F 1.566 2.754 -1.285", "O 1.260 1.070 1.712", "O -0.570 -1.216 -2.408", "O -2.345 1.871 0.831", "O -0.002 -1.049 1.548", "H 2.211 -0.691 -0.572", "H -0.428 -3.476 0.429", "H -2.789 -1.112 0.174", "H -2.303 0.424 0.202", "H -0.824 -1.022 2.066", "H 2.090 0.968 2.199", "H 2.008 -2.210 -0.160", "H 0.217 -1.069 -2.961", "H -0.694 -3.491 -1.112", "H -1.283 -0.673 -2.789", "H -2.579 1.861 1.772", "H -1.447 2.271 0.791", "H 0.532 -0.161 1.745", "H -0.110 1.238 -1.390"], "saddle 4": ["O 1.360 -0.980 -0.731", "Ga -0.428 -0.255 -0.025", "O -0.941 -2.192 0.311", "O -2.322 0.094 0.718", "O -0.042 1.554 -0.189", "Si 2.584 2.419 0.604", "F 4.109 2.902 0.921", "F 1.871 3.902 0.933", "F 3.049 0.830 0.192", "F 2.381 2.708 -1.006", "O 1.929 1.768 2.022", "O -1.209 -0.473 -1.904", "O -2.762 -2.650 -1.596", "O 0.341 -0.281 1.835", "H 1.396 -1.075 -1.698", "H -0.192 -2.809 0.270", "H -2.546 -0.372 1.542", "H -2.487 1.038 0.886", "H 0.998 0.477 1.962", "H 1.463 2.424 2.562", "H 2.088 -0.360 -0.479", "H -1.609 0.338 -2.260", "H -1.637 -2.542 -0.309", "H -1.884 -1.195 -1.985", "H -3.703 -2.569 -1.372", "H -2.698 -3.409 -2.199", "H 0.784 -1.101 2.107", "H 0.108 1.810 -1.110"], "the products' complex": ["O 0.336 0.895 0.746", "Ga 0.897 0.439 -1.135", "O -0.994 -0.306 -1.402", "O 2.715 1.227 -0.547", "O 1.530 -1.369 -0.378", "Si -1.348 -2.389 2.075", "F -1.547 -3.750 1.204", "F -1.953 -1.481 0.761", "F -0.756 -3.272 3.376", "F -2.608 -1.878 2.971", "O 0.078 -1.510 1.955", "O 0.240 2.305 -1.645", "O -1.589 2.718 0.288", "O 1.459 0.135 -2.875", "H 0.149 0.107 1.316", "H -1.052 -0.917 -2.156", "H 2.673 1.900 0.154", "H 3.225 1.621 -1.276", "H 1.066 -1.627 0.455", "H 0.725 -1.691 2.656", "H -0.449 1.500 0.783", "H -0.516 2.628 -1.090", "H -1.362 -0.783 -0.618", "H -0.037 2.371 -2.574", "H -1.650 3.544 0.794", "H -2.506 2.431 0.143", "H 1.861 -0.739 -2.982", "H 1.412 -2.108 -0.999"], "intermediate 4": ["O 1.235 -1.496 0.062", "Ga -0.687 -0.832 0.201", "O -1.314 -2.762 0.472", "O -2.652 -0.240 0.101", "O -0.134 1.010 -0.246", "Si 1.113 2.170 0.317", "F 2.243 3.205 0.982", "F -0.007 3.409 0.154", "F 2.198 0.853 0.515", "F 1.669 2.385 -1.270", "O 0.480 1.821 2.040", "O -0.776 -1.234 -1.765", "O 0.957 0.273 -3.022", "O -0.635 -0.423 2.051", "H 1.814 -0.712 0.241", "H -1.255 -3.088 1.387", "H -3.272 -0.853 -0.330", "H -3.029 -0.046 0.978", "H 0.027 0.873 2.151", "H 1.132 1.937 2.750", "H 1.467 -2.172 0.721", "H -0.111 -0.668 -2.282", "H -0.882 -3.431 -0.088", "H -1.639 -1.118 -2.196", "H 1.771 -0.201 -3.254", "H 1.240 0.995 -2.424", "H -0.175 -1.090 2.583", "H -0.777 1.437 -0.831"], "saddle 5": ["O -1.762 1.119 -1.848", "Ga -1.401 0.363 0.050", "O -0.716 -0.485 1.740", "O -0.305 2.030 0.440", "O 0.274 -0.402 -0.872", "Si 1.156 -1.864 -1.153", "F 0.749 -2.419 -2.621", "F -0.076 -2.673 -0.344", "F 2.424 -0.912 -1.672", "F 2.222 -2.921 -0.507", "O 1.830 -0.822 1.515", "O -2.997 1.026 0.728", "O 2.331 1.749 0.689", "O -2.333 -1.367 -0.492", "H -1.487 0.546 -2.585", "H 0.288 -0.628 1.768", "H 0.690 1.954 0.521", "H -0.482 2.773 -0.160", "H -1.700 -2.117 -0.434", "H 2.388 -1.179 2.222", "H -2.703 1.318 -1.995", "H 2.173 0.078 1.307", "H -0.967 0.001 2.542", "H 0.779 0.354 -1.215", "H 2.762 2.398 1.268", "H 2.813 1.795 -0.153", "H -2.864 1.871 1.180", "H -3.086 -1.586 0.082"]}, "run_times": ["search by a learned potential (OrbMol-v2) plus a model of solvation (28 atoms): 915 s on 32 vCPUs (AMD EPYC).", "convergence of saddles, with the descents to their ends, by B3LYP-D4 in C-PCM water, in PySCF, 16 runs (28 atoms): 410 to 2,646 s each on 16 vCPUs (AMD EPYC, Intel Xeon).", "relaxation of the lowest candidates by B3LYP-D4 in C-PCM water, in PySCF, 7 runs (28 atoms): 55 to 1,325 s each on 16 vCPUs (AMD EPYC, Intel Xeon).", "search by a learned potential (OrbMol-v2) plus a model of solvation, 5 runs (13 to 28 atoms): 99 to 3,574 s each on 16 vCPUs (AMD EPYC, Intel Xeon).", "vibrations by B3LYP-D4 in C-PCM water, in PySCF, 11 runs (28 atoms): 549 to 964 s each on 32 vCPUs (AMD EPYC, Intel Xeon).", "def2-TZVPD single points in PySCF, in four functionals in SMD water, and in ωB97M-V also in C-PCM and a vacuum, 14 runs (28 atoms): 703 to 1,480 s each on 8 vCPUs (AMD EPYC, Intel Xeon).", "relaxation of the lowest candidates by B3LYP-D4 in C-PCM water, in PySCF (13 atoms): 312 s on 8 vCPUs (Intel Xeon).", "vibrations by B3LYP-D4 in C-PCM water, in PySCF (13 atoms): 237 s on 16 vCPUs (AMD EPYC).", "relaxation of the lowest candidates by B3LYP-D4 in C-PCM water, in PySCF, 8 runs (2 to 15 atoms): 12 to 165 s each on 4 vCPUs (AMD EPYC, Intel Xeon).", "vibrations by B3LYP-D4 in C-PCM water, in PySCF, 4 runs (2 to 15 atoms): 7 to 311 s each on 4 vCPUs (AMD EPYC).", "search by a learned potential (OrbMol-v2) plus a model of solvation, 3 runs (2 to 10 atoms): 11 to 220 s each on 4 vCPUs (AMD EPYC, Intel Xeon).", "def2-TZVPD single points in PySCF, in four functionals in SMD water, and in ωB97M-V also in C-PCM and a vacuum, 5 runs (2 to 15 atoms): 11 to 319 s each on 4 vCPUs (AMD EPYC, Intel Xeon)."]}